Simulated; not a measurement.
{"material": "perovskite SrTiO₃ with 1 Zn for Sr in 8 formula units, stress-free", "wanted": "its permittivity, soft modes and gap, as a capacitor's dielectric", "series": ["perovskite SrTiO₃ with 1 M for Sr in 8 formula units, stress-free: M changes", "perovskite SrTiO₃ with n times 1 Zn for Sr, in the lowest arrangement found, stress-free: the share changes", "perovskite SrTiO₃ with n times 1 Zn for Sr, with its cations in a quasi-random order, stress-free: the share changes", "perovskite ATiO₃ with 1 Zn for A in 8 formula units, stress-free: A changes", "perovskite SrMO₃ with 1 Zn for Sr in 8 formula units, stress-free: M changes"], "method": "Plane-wave PAW DFT in VASP 6.6.1 (a patched build, r10), at 0 K and without spin, in a neutral periodic cell, Sr₇ZnTi₈O₂₄. It has a cutoff of 600 eV, mostly the GW potentials, a correction for Pulay stress, and 8 k-points, moved a quarter of a step off Γ. The learned potential PET-MAD searched for distortions from 34 shaken starts, and PBEsol relaxed its lowest 3 minima and went on from the lowest. Each functional relaxed the atoms and the lattice itself, and went on downhill wherever a vibration at Γ was unstable, alone or with a strain, whose stiffness was taken from the learned potential. So only distortions with this cell's period were tried. Force constants are by central differences: along all 117 directions in PBEsol, and along the soft and polar ones (16 in r²SCAN+rVV10 and 18 in the LDA) in the others, with PBEsol's between the rest. Optical permittivities and Born charges are by perturbation theory, which VASP doesn't have for meta-GGAs. So each permittivity that is labelled r²SCAN+rVV10 has that functional's structure and forces, but PBEsol's optical part and Born charges on that structure. For fields of 1 MV/cm, the atoms are relaxed at fixed strain under the field's forces on their zero-field Born charges, with the symmetry that the field leaves. Gaps are on a finer mesh through Γ. A hybrid's is for the r²SCAN+rVV10 structure, as PBEsol's gap there plus the hybrid's change from it on a coarse mesh. The dielectric-dependent hybrid is PBE0 with its share of exact exchange set to 1 over PBEsol's mean optical permittivity there. In r²SCAN+rVV10 the force on an atom of Zn has a numerical ripple as it crosses the real-space grid. That was measured by sliding the whole crystal rigidly, at one k-point, and taken off the force constants, though some of it remains in the structure and in the values in a field. ", "definitions": "Permittivities are relative and at fixed strain, for one domain with classical ions at 0 K, and have no part from moving walls, hopping defects or carriers. a, b and c are the conventional axes of the ideal perovskite structure, as this cell deforms them. Where it shears them, values along a, b and c are along the three perpendicular directions that lie nearest to them. A mean is a third of the trace. A numerical range is for every force constant being 0.1 eV/Å² stiffer or softer, and a permittivity is given as over a value where a direction that carries a dipole is too flat to resolve. The permittivity between two fields is the change in electric displacement over the change in field, each applied to the relaxed cell. An axis's soft mode is the lowest transverse vibration that gives at least a tenth of the ions' permittivity along it, or else the one that gives most. Where several give about a tenth, a slight change in the forces can change which that is. A negative frequency is an imaginary one. A polar distortion is one that allows a polarisation which the ions on their ideal sites wouldn't, and may be only a dopant's off-centring. Shifts are from the nearest ideal sites, less the anions' mean shift. Their polarisation has no part from the electrons, and includes that of the atoms that move around a dopant or vacancy, which isn't ferroelectricity. Space groups hold within 0.012 Å, and coordinations are Hoppe's effective ones. A cell's framework is the bonds of the cations on Ti's sites, up to 1.3 times each one's mean length. The cell counts as its phase while it keeps most of the ideal framework's bonds, gains few others, and keeps roughly its shape, so it may be tilted, distorted, or rebuilt around a dopant.", "known_errors": ["Against measurements, where the first method is judged by marks that were set beforehand. In these checks alone, a cell with any polar distortion counts as having a 1/ε of 0, since none of the measured crystals is ferroelectric.", "1/ε of titanates and KTaO₃ at room temperature, in r²SCAN+rVV10, PBEsol and the LDA: 5 values are off by a mean 46%, 61% and 32%, or with signs −43%, −61% and −12% (mark 20%). That misses. Scored again afterwards, with each polar cell's own permittivity: 5 values are off by a mean 36%, 42% and 32%, or with signs −33%, −41% and −12%.", "1/ε of rutile, titanates and BaZrO₃ under 50 K, in r²SCAN+rVV10, PBEsol and the LDA: 6 values are off by a mean 32%, 49% and 31%, or with signs −27%, −49% and −2.7% (mark 20%). That misses.", "1/ε between undoped oxides or their axes, in r²SCAN+rVV10, PBEsol and the LDA: 20 changes are off by 23%, 24% and 26% of their mean size (mark 50%); the sign is right in 20, 20 and 20 of 20 (mark 80%). That passes. Scored again afterwards, with each polar cell's own permittivity: 20 changes are off by 24%, 26% and 26% of their mean size; the sign is right in 20, 19 and 20 of 20.", "1/ε with doping or alloying, in rutile, perovskites and MgO, where Al in rutile has only a sign, in r²SCAN+rVV10, PBEsol and the LDA: 7 changes are off by 132%, 122% and 136% of their mean size (mark 50%); the sign is right in 8, 5 and 7 of 10 (mark 80%). That misses. Scored again afterwards, with each polar cell's own permittivity: 7 changes are off by 62%, 72% and 63% of their mean size; the sign is right in 8, 6 and 7 of 10.", "Whether a crystal, alloy or strained film is ferroelectric when cold, in r²SCAN+rVV10, PBEsol and the LDA: it's right in 17, 15 and 17 of 19 (mark 80%). That passes.", "SrTiO₃'s permittivity between ±1 MV/cm at room temperature, from a fit that is probably extrapolated, and which of two directions in rutile a field lowers more, in r²SCAN+rVV10, PBEsol and the LDA: 1 value is off by 39%, 54% and 17%, or with signs 39%, 54% and 17% (mark 30%); the sign is right in 1, 1 and 1 of 1 (mark 100%). That misses.", "Undoped oxides' soft modes at room temperature, in r²SCAN+rVV10, PBEsol and the LDA: 11 values are off by a mean 17%, 27% and 15%, or with signs −14%, −27% and −9% (mark 15%). That misses.", "Undoped oxides' lattice constants at room temperature, in r²SCAN+rVV10, PBEsol and the LDA: 12 values are off by a mean 0.2%, 0.3% and 1.2%, or with signs −0.2%, −0.3% and −1.2% (mark 0.5%). That passes.", "Undoped oxides' optical permittivity, which for the first method is PBEsol's on its structure, in r²SCAN+rVV10, PBEsol and the LDA: 7 values are off by a mean 15%, 16% and 15%, or with signs 15%, 16% and 15% (mark 10%). That misses.", "Undoped oxides' gaps, mostly optical ones, in HSE06, the dielectric-dependent hybrid, r²SCAN+rVV10, PBEsol and the LDA: 18 values are off by a mean 8%, 6%, 29%, 42% and 40%, or with signs −2.6%, 3.0%, −29%, −42% and −40% (mark 10%); 11 changes are off by 38%, 20%, 38%, 48% and 43% of their mean size (mark 50%); the sign is right in 10, 11, 10, 9 and 10 of 11 (mark 80%). That passes.", "Undoped SrTiO₃ is slightly ferroelectric here in r²SCAN+rVV10 and PBEsol, but not in the LDA, so a change that undoes this can raise its permittivity. The real crystal isn't polar even when cold, because of its ions' quantum motion, which is left out here.", "A ferroelectric cell's permittivity is that of one frozen domain. So a dopant or strain that makes it more polar can lower it here, and yet raise it at room temperature, by bringing the Curie point nearer. No such permittivity has a check against measurements.", "A finer k-mesh moved a soft mode's force constant by up to 0.1 eV/Å² in rutile, anatase and SrTiO₃, which is about 3% of a permittivity of 100, and 30% of one of 1,000. Equivalent axes can differ by as much. Four cases were repeated whole on finer meshes, which moved their gaps by under 1%.", "In the first 63 repeats in Quantum ESPRESSO, with other potentials, PBEsol's 1/ε differed by a median 3%. Soft crystals differed more: KTaO₃'s permittivity was about 330 here and 2,500 there, and BaO's 109 and 75.", "A doped cell is one arrangement, and not an average over them. So the arrangement, and the cell's shape, can decide the sign of a change, and of a trend with the share.", "The learned potential slightly favours polar forms. Of the first 135 cells that were searched again from another seed, two ended lower, by 1 and 4 meV per formula unit. "], "doubts": ["Some of these results are doubtful; see the notes after them."], "static_permittivity_along_a_b_c": {"r²SCAN+rVV10": [47.5, 47.5, 180], "PBEsol": [48.3, 48.3, 230], "LDA": [52.6, 52.6, 141]}, "mean_static_permittivity": {"r²SCAN+rVV10": 91.7, "PBEsol": 109, "LDA": 82.2}, "principal_static_permittivities": {"r²SCAN+rVV10": [34.2, 60.9, 180], "PBEsol": [34.6, 62.1, 230], "LDA": [39.6, 65.7, 141]}, "optical_permittivity_along_a_b_c": {"PBEsol on the r²SCAN+rVV10 structure": [5.76, 5.76, 6.19], "PBEsol": [5.75, 5.75, 6.17], "LDA": [5.89, 5.89, 6.26]}, "along c (the most polarisable axis in PBEsol)": {"static_permittivity's_numerical_range": {"r²SCAN+rVV10": [167, 195], "PBEsol": [209, 258], "LDA": [134, 150]}, "permittivity_between_fields_of_±1_MV_per_cm": {"r²SCAN+rVV10": 124, "PBEsol": 137, "LDA": 115}, "polarisation_gained_in_each_field_uC_per_cm2": {"r²SCAN+rVV10": [10.89, 10.89], "PBEsol": [12.01, 12.01], "LDA": [10.08, 10.08]}, "energy_stored_in_each_field_J_per_cm3": {"r²SCAN+rVV10": [4.58, 4.58], "PBEsol": [4.86, 4.86], "LDA": [4.56, 4.56]}}, "soft_mode_along_a_b_c_per_cm": {"r²SCAN+rVV10": [160, 160, 86], "PBEsol": [152, 152, 75], "LDA": [157, 157, 87]}, "its_share_of_the_ions'_permittivity": {"r²SCAN+rVV10": [0.13, 0.13, 0.48], "PBEsol": [0.11, 0.11, 0.59], "LDA": [0.11, 0.11, 0.25]}, "the_cell's_lowest_and_highest_optical_vibration_per_cm": {"PBEsol": [44, 818]}, "gap_eV": {"r²SCAN+rVV10": 2.6, "PBEsol": 2.22, "LDA": 2.17, "HSE06": 3.74, "dielectric-dependent hybrid": 3.74}, "dielectric-dependent_hybrid's_share_of_exact_exchange": 0.169, "space_group": {"r²SCAN+rVV10": "Amm2, with a polar distortion", "PBEsol": "Amm2, with a polar distortion", "LDA": "Amm2, with a polar distortion"}, "a_b_c_A": {"r²SCAN+rVV10": [3.926, 3.926, 3.841], "PBEsol": [3.922, 3.922, 3.834], "LDA": [3.88, 3.88, 3.803]}, "angles_deg": {"r²SCAN+rVV10": [90.0, 90.0, 90.8], "PBEsol": [90.0, 90.0, 90.9], "LDA": [90.0, 90.0, 90.8]}, "volume_per_formula_unit_A3": {"r²SCAN+rVV10": 59.2, "PBEsol": 58.99, "LDA": 57.24}, "mean_polar_shift_of_Ti_along_a_b_c_A": {"r²SCAN+rVV10": [-0.113, 0.113, 0.0], "PBEsol": [-0.116, 0.116, 0.0], "LDA": [-0.099, 0.099, 0.0]}, "polarisation_of_the_ions'_shifts_by_formal_charges_uC_per_cm2": {"r²SCAN+rVV10": 29.3, "PBEsol": 30.2, "LDA": 27.6}, "mean_angle_at_the_anions_that_join_octahedra_deg": {"r²SCAN+rVV10": 165.3, "PBEsol": 164.6, "LDA": 164.8}, "what_explains_them_in_r²SCAN+rVV10": {"by_element": {"Sr": {"mean_bond_A": 2.696, "shortest_bond_A": 2.466, "coordination": 10.6, "largest_shift_A": 0.19, "mean_PBEsol_born_charge_along_a_b_c_e": [2.59, 2.59, 2.45]}, "Zn": {"mean_bond_A": 2.096, "shortest_bond_A": 2.083, "coordination": 5.0, "largest_shift_A": 1.01, "mean_PBEsol_born_charge_along_a_b_c_e": [2.23, 2.23, 2.56]}, "Ti": {"mean_bond_A": 1.938, "shortest_bond_A": 1.832, "coordination": 5.5, "largest_shift_A": 0.22, "mean_PBEsol_born_charge_along_a_b_c_e": [6.21, 6.21, 7.01]}, "O": {"largest_shift_A": 0.38, "mean_PBEsol_born_charge_along_a_b_c_e": [-2.92, -2.92, -3.16]}}, "framework's_bonds": {"ideal": 48, "lost": 0, "new": 0}, "valence_edge": {"over_the_mean_potential_at_the_oxygen_cores_eV": 122.28, "elements'_shares": {"O": 0.98}}, "conduction_edge": {"over_the_mean_potential_at_the_oxygen_cores_eV": 124.88, "elements'_shares": {"Ti": 0.92, "O": 0.06}}}, "changes": {"from": "perovskite SrTiO₃, stress-free", "1000 over the mean static permittivity": {"r²SCAN+rVV10": 9.4, "PBEsol": 6.1, "LDA": 10.7, "methods_agree_on_the_sign": "yes"}, "the permittivity between fields of ±1 MV/cm along the most polarisable axis": {"r²SCAN+rVV10": -115.0, "PBEsol": -130.0, "LDA": -80.0, "methods_agree_on_the_sign": "yes"}, "the gap, in eV": {"r²SCAN+rVV10": 0.22, "PBEsol": 0.1, "LDA": 0.19, "HSE06": 0.25, "dielectric-dependent hybrid": 0.32, "methods_agree_on_the_sign": "yes"}}, "r²SCAN+rVV10_structure": {"cell_A": [[7.852, -0.057, 0.0], [-0.056, 7.852, 0.0], [0.0, 0.0, 7.682]], "fractional_positions": {"Sr": "0.0058 0.9942 0.0000; 0.0062 0.5055 0.0000; 0.0008 0.5089 0.5000; 0.4945 0.9938 0.0000; 0.4911 0.9992 0.5000; 0.4895 0.5105 0.0000; 0.4916 0.5084 0.5000", "Zn": "0.9165 0.0835 0.5000", "Ti": "0.2411 0.2505 0.2554; 0.2411 0.2505 0.7446; 0.2418 0.7582 0.2527; 0.2418 0.7582 0.7473; 0.7379 0.2621 0.2423; 0.7379 0.2621 0.7577; 0.7495 0.7589 0.2554; 0.7495 0.7589 0.7446", "O": "0.2175 0.2504 0.0000; 0.0042 0.2362 0.2961; 0.2610 0.9944 0.2390; 0.2940 0.2432 0.5000; 0.0042 0.2362 0.7039; 0.2610 0.9944 0.7610; 0.2625 0.7375 0.0000; 0.0056 0.7390 0.2390; 0.2528 0.4909 0.2549; 0.2566 0.7434 0.5000; 0.0056 0.7390 0.7610; 0.2528 0.4909 0.7451; 0.7853 0.2147 0.0000; 0.5062 0.2436 0.2177; 0.7638 0.9958 0.2961; 0.7232 0.2768 0.5000; 0.5062 0.2436 0.7823; 0.7638 0.9958 0.7039; 0.7496 0.7825 0.0000; 0.5091 0.7472 0.2549; 0.7564 0.4938 0.2177; 0.7568 0.7060 0.5000; 0.5091 0.7472 0.7451; 0.7564 0.4938 0.7823"}}, "notes_on_the_results": {"doubts": ["In r²SCAN+rVV10, PBEsol and the LDA the cell is polar, so its permittivity may be a frozen ferroelectric's, and far from that at room temperature."]}, "run_times": ["a search with the learned potential PET-MAD (40 atoms): 123 s on 16 vCPUs (Intel Xeon).", "PBEsol relaxation in VASP, 4 runs (40 atoms): 405 to 905 s each on 32 vCPUs (AMD EPYC, Intel Xeon).", "PBEsol forces on displaced atoms in VASP, 4 runs (40 atoms): 1,188 to 2,369 s each on 32 vCPUs (AMD EPYC, Intel Xeon).", "r²SCAN+rVV10 relaxation in VASP (40 atoms): 1,343 s on 32 vCPUs (Intel Xeon).", "PBEsol permittivity and Born charges by perturbation theory in VASP, 2 runs (40 atoms): 1,516 to 2,551 s each on 32 vCPUs (AMD EPYC).", "r²SCAN+rVV10 forces on displaced atoms in VASP, 3 runs (40 atoms): 1,164 to 1,525 s each on 32 vCPUs (AMD EPYC).", "r²SCAN+rVV10 forces on a crystal that slides across the grid in VASP (40 atoms): 1,279 s on 16 vCPUs (Intel Xeon).", "r²SCAN+rVV10 relaxation under constant forces in VASP, 2 runs (40 atoms): 922 to 1,919 s each on 32 vCPUs (AMD EPYC).", "r²SCAN+rVV10 levels on a fine mesh in VASP (40 atoms): 1,128 s on 32 vCPUs (AMD EPYC).", "PBEsol relaxation under constant forces in VASP (40 atoms): 605 s on 32 vCPUs (AMD EPYC).", "PBEsol levels on a fine mesh in VASP, 2 runs (40 atoms): 668 to 773 s each on 32 vCPUs (AMD EPYC).", "LDA relaxation in VASP (40 atoms): 687 s on 32 vCPUs (AMD EPYC).", "LDA forces on displaced atoms in VASP, 3 runs (40 atoms): 167 to 1,427 s each on 32 vCPUs (AMD EPYC, Intel Xeon).", "LDA permittivity and Born charges by perturbation theory in VASP (40 atoms): 1,846 s on 32 vCPUs (AMD EPYC).", "LDA relaxation under constant forces in VASP (40 atoms): 492 s on 32 vCPUs (AMD EPYC).", "LDA levels on a fine mesh in VASP (40 atoms): 554 s on 32 vCPUs (AMD EPYC).", "HSE06 single point in VASP (40 atoms): 1,462 s on 32 vCPUs (AMD EPYC).", "dielectric-dependent hybrid single point in VASP (40 atoms): 1,002 s on 32 vCPUs (AMD EPYC)."]}